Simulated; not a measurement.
{"formula": "SrRh4B4", "space_group": "P4_2/n", "property": "Bader charges", "method": {"name": "r²SCAN, with Bader's analysis of the density", "program": "our DFT code", "known_error": "In our tests on over 100 crystals, our DFT code's and VASP's mean charges of an element differed by 0.01 e in the median, and by about 0.3 e at most, in perchlorates, where our DFT code's match a calculation with all the electrons."}, "notes": ["A Bader charge is not an oxidation state: in a salt it's usually smaller, and in an alloy it also counts how the atoms share the space.", "Our own script averages the atoms' charges, and gives any maximum of the density on a bond between two like atoms of a non-metal or metalloid to those atoms.", "Electrons between the atoms, as in an electride, count as an atom's unless the density has a maximum there."], "values": {"mean_charges_e": {"Sr": 1.42, "Rh": -0.32, "B": -0.03}, "mean_basin_volumes_Å3": {"Sr": 16.4, "Rh": 16.0, "B": 8.5}}, "structure": {"origin_choice": 2, "cell": {"a": 7.564, "c": 4.002}, "sites": [["Sr", "2a", 0.25, 0.25, 0.25], ["Rh", "8g", 0.0998, 0.6372, 0.1432], ["B", "8g", 0.0405, 0.912, 0.1441]], "relaxed_in": "r²SCAN", "starting_structure": "a calculated one from the Alexandria database"}, "ground_state": {"method": "r²SCAN", "program": "our DFT code", "energy_above_hull_meV_per_atom": 8, "magnetic_order": "none"}, "run_times": {"this_property": ["Our DFT code, r²SCAN single point with Bader charges (18 atoms, 400 k-points): 29 s on 16 vCPUs (Intel Xeon)."]}}